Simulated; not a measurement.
{"formula": "EuTe", "space_group": "Fm-3m", "property": "the optical frequencies, with the atoms that move in each", "method": {"name": "lattice dynamics at Γ, starting from the crystal as relaxed in revPBE+D3", "program": "our DFT code", "run_in": "revPBE+D3", "as_run": ["Our DFT code calculated the vibrations at Γ by perturbation theory in revPBE+D3, for the relaxed crystal, in its magnetic order."], "in_general": "The harmonic frequencies at the zone centre of the primitive cell are calculated in the ground state's own method and magnetic order, for a metal or an insulator. They leave out the longitudinal shift, anharmonicity and the rest of the zone, so they can't show that a crystal is stable. Against 15 or more crystals' measurements, r²SCAN's and HSE06's highest frequency was typically 2 or 3% off, more if soft. Our DFT code gives the force constants, or VASP the forces on displaced atoms, from which our own scripts take them. The scripts impose the crystal's symmetry and the acoustic sum rule, and find the modes.", "caveats": ["The ground state's runs didn't search the filling of the open d or f shell, so a state of lower energy, perhaps with a gap, may have been missed."]}, "notes": ["Our DFT code calculated the vibrations at Γ by perturbation theory in revPBE+D3, for the relaxed crystal, in its magnetic order."], "structure": {"cell": {"a": 6.401}, "sites": [["Eu", "4a", 0, 0, 0], ["Te", "4b", 0.5, 0.5, 0.5]], "relaxed_in": "revPBE+D3", "starting_structure": "a measured one from the Crystallography Open Database"}, "values": {"lowest_optical_vibration_at_Γ_in_cm⁻¹": 125, "highest_vibration_at_Γ_without_the_longitudinal_shift_in_cm⁻¹": 125}, "notes_on_the_results": {"notes": ["Optical vibrations at Γ in cm⁻¹: 125 (×3). Its kinetic energy is 54% Te and 46% Eu.", "Each element's frequency in cm⁻¹, if one of its atoms moved in every primitive cell, all in step, with the other atoms held, as a root mean square over sites and directions: Eu 85 and Te 92. The root mean square of all the frequencies at Γ, with the three acoustic ones as zero, is 89 cm⁻¹."]}, "run_times": {"this_calculation": ["Our DFT code, revPBE+D3 DFPT Γ-point phonons with their ground state (2 atoms, 15×15×15 k-mesh, spin-polarised): 83 s on 16 vCPUs (Intel Xeon)."]}}